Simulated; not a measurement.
{"guest": "Si", "face": "Al₃Ti(110)", "about": "Si on the face and between the atoms under it. That bears on whether it gathers at the face of a growing film of Al3Ti, or is buried in it. The face was cut from the crystal with a = 3.83, c = 8.61 Å, with Al outermost.", "coverage": "1 Si atom in the cell, or 1.4 on each nm²", "method": "Plane-wave PAW DFT in VASP 6.6.1, with its usual datasets at 450 eV. rev-vdW-DF2 made the structures, from the proposals of the learned potential PET-MAD. RPBE, BEEF-vdW and r²SCAN+rVV10 are single points on those, with all lengths scaled to each one's own lattice. The face is an ideal one, in a small cell with no other defect, and energies are electronic unless they say otherwise. The slab is Al42Ti12, 10.8 Å thick with its lowest 18 atoms held, in a cell of 0.70 nm² by 24.3 Å. Its k-mesh is 3×3 for structures and 4×4 shifted for energies, which are extrapolated from a Gaussian smearing of 0.2 eV, and have a dipole correction. The slab's runs have no spin, and each state was tested for a magnet from one start in rev-vdW-DF2. Against rev-vdW-DF2's, lengths are +1.0% in RPBE, +0.1% in BEEF-vdW, -0.4% in r²SCAN+rVV10. A depth is measured from the surface that a ball of radius 4 Å traces as it rolls over the film's nuclei. An atom is on the face where that is negative, shallow down to 2.15 Å, and deep from there to 5 Å.", "search": "PET-MAD relaxed 127 starts of the atom, on the face and under it, and found 5 minima that leave the other atoms on their sites. DFT relaxed the lowest few of each zone, and also started in up to three shallow holes where PET-MAD has no minimum. A zone's state is the lowest that ended there. Any structure in which whole planes of the film had slid was set aside, even if lower, since these values are for the unfaulted film. PET-MAD then tried 96 bands between near minima, and 48 pushes of the atom. A top is the highest saddle that DFT converged on the lowest route that was found between two states, and was followed down on both sides. A route may begin at any site on the face whose depth is less than −0.8 Å, since moves along the face are taken to be easier. A lower state or route may exist, and a hop this near the face needn't have the bulk's barrier. Last, as a test, each buried state with a film atom over 0.6 Å off its clean site was shaken at random, by about 0.08 Å an atom, and relaxed again. One such shake can miss an unstable state.", "known_errors": ["Our check against measurements, mostly quoted ones, had only lone atoms in pure metals, with no halogen and only two on a lattice site. It added the interstitials' zero-point energies. For the deepest H's energy against the enthalpy of solution in the bulk, in 14 cases (H), rev-vdW-DF2 was off by a mean 0.11 eV (24% of their mean size), and by 21% in the changes between them, which met our mark. The first figure is 42% in RPBE, 52% in BEEF-vdW and 23% in r²SCAN+rVV10. For the face's state against the deepest, beside the enthalpy of segregation, in 15 cases (C, S, Si and H), rev-vdW-DF2 was off by a mean 0.29 eV (23% of their mean size), and by 56% in the changes between them, which missed our mark. The first figure is 25% in RPBE, 25% in BEEF-vdW and 30% in r²SCAN+rVV10. Those on a lattice site were off by 0.70 eV (50%) and 0.75 eV (79%), against measurements that we had marked beforehand as weak.", "For the barriers against measured ones, most of which are of diffusion in the bulk and were set beside the inner hop's, in 15 cases (C, H, N and O), rev-vdW-DF2 was off by a mean 0.24 eV (18% of their mean size), and by 34% in the changes between them, which missed our mark. The first figure is 17% in RPBE, 19% in BEEF-vdW and 19% in r²SCAN+rVV10.", "In random samples, the differences between a case's states and tops moved by a mean 0.01 eV (1% of their mean size) and at most 0.10 eV, in 174 cases, with two more k-points each way in rev-vdW-DF2. Lone atoms' formation energies then moved by a mean 0.01 eV (1% of their mean size) and at most 0.14 eV, in 171 cases. The Bader charges' grid wasn't tested.", "Our DFT code, a second code with its own datasets, differed on the energies between states and tops by a mean 0.02 eV (1% of their mean size) and at most 0.14 eV, in 122 cases, and in r²SCAN+rVV10 by a mean 0.02 eV (1% of their mean size) and at most 0.15 eV, in 122 cases. It didn't repeat the formation energies.", "On lattice sites, a larger slab moved those differences in rev-vdW-DF2 by a mean 0.11 eV (13% of their mean size) and at most 0.53 eV, in 18 cases, and the formation energies by a mean 0.09 eV (5% of their mean size) and at most 0.59 eV, in 20 cases.", "Between the atoms, a larger slab moved those differences in rev-vdW-DF2 by a mean 0.08 eV (4% of their mean size) and at most 0.37 eV, in 9 cases, and the formation energies by a mean 0.05 eV (4% of their mean size) and at most 0.20 eV, in 9 cases.", "With three times the starts, on the same potential, 1 of 119 states and 1 of 15 tops were new or over 0.05 eV lower."], "states": {"on the face": {"formation_energy_eV": {"from": "solid Si", "rev-vdW-DF2": -0.01, "RPBE": -0.04, "BEEF-vdW": -0.02, "r²SCAN+rVV10": -0.01, "range": "0.03 eV, of values near zero", "signs": "too near zero to tell"}, "in_rev-vdW-DF2": {"depth_Å": -1.77, "height_over_the_clean_face's_outermost_atoms_Å": 0.93, "nearest_neighbours_Å": {"Al": [2.45, 2.7, 2.7, 2.7, 2.7]}, "bader_charge_e": -1.42, "largest_move_of_a_film_atom_Å": 0.41, "strain_energy_of_the_film_without_its_guests_on_the_structures_mesh_eV": 0.4, "wavenumbers_cm-1": "100 216 257", "it_and_its_neighbours_Å": "Si 0.00 0.00 0.93; Al 0.00 -0.01 -1.52; Al 0.16 2.55 0.04; Al -2.20 1.30 0.04; Al 2.20 -1.30 0.04; Al -0.16 -2.55 0.04"}}, "shallow": {"formation_energy_eV": {"from": "solid Si", "rev-vdW-DF2": 1.43, "RPBE": 1.42, "BEEF-vdW": 1.45, "r²SCAN+rVV10": 1.48, "range": "0.06 eV, 4% of their mean size", "signs": "agree"}, "energy_over_that_on_the_face_eV": {"rev-vdW-DF2": 1.44, "RPBE": 1.46, "BEEF-vdW": 1.46, "r²SCAN+rVV10": 1.48, "range": "0.04 eV, 3% of their mean size", "signs": "agree"}, "in_rev-vdW-DF2": {"depth_Å": 0.45, "height_over_the_clean_face's_outermost_atoms_Å": -1.22, "nearest_neighbours_Å": {"Al": [2.3, 2.42, 2.42, 2.46, 2.46], "Ti": [2.77, 2.77]}, "bader_charge_e": -2.7, "largest_move_of_a_film_atom_Å": 1.13, "strain_energy_of_the_film_without_its_guests_on_the_structures_mesh_eV": 2.75, "wavenumbers_cm-1": "286 321 386", "it_and_its_neighbours_Å": "Si 0.00 0.00 -1.22; Al -1.07 2.01 -0.87; Al 1.85 -0.29 -2.75; Al -0.80 -1.69 -2.75; Al -0.72 -1.82 0.26; Al 1.91 -0.44 0.26; Ti 1.67 2.21 -1.23; Ti -2.76 -0.14 -1.23"}}, "deep": {"formation_energy_eV": {"from": "solid Si", "rev-vdW-DF2": 1.38, "RPBE": 1.37, "BEEF-vdW": 1.42, "r²SCAN+rVV10": 1.41, "range": "0.05 eV, 4% of their mean size", "signs": "agree"}, "energy_over_that_on_the_face_eV": {"rev-vdW-DF2": 1.39, "RPBE": 1.41, "BEEF-vdW": 1.44, "r²SCAN+rVV10": 1.41, "range": "0.05 eV, 4% of their mean size", "signs": "agree"}, "in_rev-vdW-DF2": {"depth_Å": 3.36, "height_over_the_clean_face's_outermost_atoms_Å": -3.9, "nearest_neighbours_Å": {"Al": [2.31, 2.4, 2.4, 2.41, 2.41], "Ti": [2.79, 2.8, 2.8]}, "bader_charge_e": -2.92, "largest_move_of_a_film_atom_Å": 1.11, "strain_energy_of_the_film_without_its_guests_on_the_structures_mesh_eV": 2.77, "wavenumbers_cm-1": "329 341 381", "it_and_its_neighbours_Å": "Si 0.00 0.00 -3.90; Al -1.08 2.04 -3.91; Al 1.83 -0.29 -2.37; Al -0.79 -1.67 -2.37; Al -0.80 -1.66 -5.46; Al 1.82 -0.27 -5.46; Ti -0.55 1.04 -1.37; Ti 1.69 2.23 -3.95; Ti -2.79 -0.15 -3.95"}}}, "barriers": {"rates": "By transition-state theory for one atom, at kT/h over the highest in free energy of the top and the two states, with no tunnelling or count of equivalent paths. Only that atom vibrates, harmonically and as in rev-vdW-DF2, with modes under 50 cm⁻¹ raised to that. At a top it has the two modes across its own motion.", "°C": [200, 300, 400], "from the face to the shallow state": {"route": "PET-MAD's route has 2 saddles, of which DFT tried the highest 2. DFT tried the tops of 3 routes.", "inward": {"barrier_eV": {"rev-vdW-DF2": 1.57, "RPBE": 1.61, "BEEF-vdW": 1.62, "r²SCAN+rVV10": 1.7, "range": "0.13 eV, 8% of their mean size"}, "rev-vdW-DF2_zero_point_change_to_the_top_eV": 0.0, "rev-vdW-DF2_prefactor_at_300_°C_per_s": "1.7e+12", "log10_rate_constant_per_s": {"rev-vdW-DF2": [-4.6, -1.6, 0.4], "RPBE": [-4.9, -2.0, 0.2], "BEEF-vdW": [-5.1, -2.0, 0.1], "r²SCAN+rVV10": [-5.9, -2.7, -0.5], "range": [1.3, 1.1, 0.9]}}, "outward": {"no_single_barrier_or_rate": "In rev-vdW-DF2 on the structures' mesh, the route passes a minimum 1.53 eV under this state, at a depth of -0.7 Å, from which it has to climb 0.86 eV. That minimum would hold the atom, and the top's height wouldn't give the time that this way takes.", "top_over_this_state_eV": {"rev-vdW-DF2": 0.14, "RPBE": 0.15, "BEEF-vdW": 0.16, "r²SCAN+rVV10": 0.21, "range": "0.07 eV, 42% of their mean size"}}, "top_in_rev-vdW-DF2": {"depth_Å": 0.21, "height_over_the_clean_face's_outermost_atoms_Å": -0.91, "nearest_neighbours_Å": {"Al": [2.34, 2.4, 2.42, 2.54, 2.56], "Ti": [2.72, 2.76]}, "bader_charge_e": -2.42, "largest_move_of_a_film_atom_Å": 1.11, "strain_energy_of_the_film_without_its_guests_on_the_structures_mesh_eV": 2.68, "wavenumbers_cm-1": "309 345", "it_and_its_neighbours_Å": "Si 0.00 0.00 -0.91; Al 0.83 -2.19 -1.01; Al 0.72 1.26 -2.83; Al -2.13 -0.11 0.24; Al 0.43 1.92 0.70; Al -1.85 -0.16 -2.67; Ti 2.69 -0.25 -1.27; Ti -1.56 2.25 -1.22"}, "minima_on_its_two_sides_in_rev-vdW-DF2": {"outer": {"is": "with one of the film's atoms moved by over 1.5 Å", "depth_Å": -0.67, "eV_against_the_top_on_the_structures_mesh": -1.67}, "inner": {"is": "shallow", "depth_Å": 0.45, "eV_against_the_top_on_the_structures_mesh": -0.14}}}, "from the shallow state to the deep state": {"route": "PET-MAD's route has 6 saddles, of which DFT tried the highest 2.", "inward": {"no_single_barrier_or_rate": "In rev-vdW-DF2 on the structures' mesh, the route passes a minimum 1.69 eV under this state, at a depth of 1.8 Å, from which it has to climb 2.37 eV. That minimum would hold the atom, and the top's height wouldn't give the time that this way takes.", "top_over_this_state_eV": {"rev-vdW-DF2": 0.7, "RPBE": 0.72, "BEEF-vdW": 0.86, "r²SCAN+rVV10": 0.97, "range": "0.27 eV, 33% of their mean size"}}, "outward": {"no_single_barrier_or_rate": "In rev-vdW-DF2 on the structures' mesh, the route passes a minimum 1.55 eV under this state, at a depth of 2.3 Å, from which it has to climb 2.27 eV. That minimum would hold the atom, and the top's height wouldn't give the time that this way takes.", "top_over_this_state_eV": {"rev-vdW-DF2": 0.75, "RPBE": 0.77, "BEEF-vdW": 0.88, "r²SCAN+rVV10": 1.04, "range": "0.29 eV, 34% of their mean size"}}, "top_in_rev-vdW-DF2": {"depth_Å": 1.83, "height_over_the_clean_face's_outermost_atoms_Å": -1.85, "nearest_neighbours_Å": {"Ti": [2.46, 2.64, 3.0], "Al": [2.48, 2.5, 2.58, 2.91]}, "bader_charge_e": -1.58, "largest_move_of_a_film_atom_Å": 4.74, "strain_energy_of_the_film_without_its_guests_on_the_structures_mesh_eV": 3.65, "wavenumbers_cm-1": "220 375", "it_and_its_neighbours_Å": "Si 0.00 0.00 -1.85; Ti -0.07 -0.93 -4.13; Al -2.26 0.48 -2.74; Al 0.11 -0.83 0.50; Al 0.25 1.83 -0.05; Ti 2.47 0.38 -1.00; Al -2.13 0.55 0.05; Ti -2.16 -1.99 -1.21"}, "minima_on_its_two_sides_in_rev-vdW-DF2": {"outer": {"is": "with one of the film's atoms moved by over 1.5 Å", "depth_Å": 1.6, "eV_against_the_top_on_the_structures_mesh": -0.93}, "inner": {"is": "with one of the film's atoms moved by over 1.5 Å", "depth_Å": 2.27, "eV_against_the_top_on_the_structures_mesh": -2.27}}}}, "doubts": ["Some of these results are doubtful; see the notes after them."], "notes_on_the_results": {"doubts": ["The state on the face isn't the lowest that was found. A structure with one of the film's atoms moved by over 1.5 Å lies 0.09 eV lower, in rev-vdW-DF2 on the structures' mesh, and such structures weren't sought for themselves.", "The shallow state isn't the lowest that was found. A structure with one of the film's atoms moved by over 1.5 Å lies 1.69 eV lower, in rev-vdW-DF2 on the structures' mesh, and such structures weren't sought for themselves.", "The deep state isn't the lowest that was found. A structure with one of the film's atoms moved by over 1.5 Å lies 1.55 eV lower, in rev-vdW-DF2 on the structures' mesh, and such structures weren't sought for themselves.", "The top before the shallow state has a minimum on its outer side that lies 0.09 eV under that side's state, so the barrier from there is that much higher.", "The top before the deep state has a minimum on its outer side that lies 0.25 eV under that side's state, so the barrier from there is that much higher."]}, "run_times": ["rev-vdW-DF2 single points on a crystal at several volumes in VASP, 2 runs (2 to 4 atoms): 395 to 546 s each on 16 vCPUs (AMD EPYC).", "RPBE single points on a crystal at several volumes in VASP, 2 runs (2 to 4 atoms): 23 to 60 s each on 16 vCPUs (AMD EPYC).", "BEEF-vdW single points on a crystal at several volumes in VASP, 2 runs (2 to 4 atoms): 395 to 553 s each on 16 vCPUs (AMD EPYC).", "r²SCAN+rVV10 single points on a crystal at several volumes in VASP, 2 runs (2 to 4 atoms): 242 to 367 s each on 16 vCPUs (AMD EPYC).", "a search with the learned potential PET-MAD, 6 runs (54 to 55 atoms): 15 to 7,507 s each on 16 vCPUs (AMD EPYC).", "rev-vdW-DF2 relaxation of a slab in VASP, with the learned potential PET-MAD choosing the steps, 12 runs (54 to 55 atoms): 244 to 1,393 s each on 16 vCPUs (AMD EPYC, Intel Xeon).", "rev-vdW-DF2 single point on a slab in VASP, with Bader's charges by critic2, 6 runs (54 to 55 atoms): 513 to 1,107 s each on 16 vCPUs (AMD EPYC, Intel Xeon).", "RPBE, BEEF-vdW and r²SCAN+rVV10 single points on a slab in VASP, 6 runs (54 to 55 atoms): 1,748 to 2,542 s each on 16 vCPUs (AMD EPYC, Intel Xeon).", "rev-vdW-DF2 test for spin in VASP (54 atoms): 953 s on 16 vCPUs (AMD EPYC).", "rev-vdW-DF2 test for spin, force constants of a guest, and single point without it in VASP, 5 runs (55 atoms): 1,875 to 5,450 s each on 16 vCPUs (AMD EPYC, Intel Xeon).", "rev-vdW-DF2 search for a saddle in VASP, with the learned potential PET-MAD choosing the steps, 9 runs (55 atoms): 766 to 1,426 s each on 16 vCPUs (AMD EPYC, Intel Xeon).", "rev-vdW-DF2 relaxations from a saddle's two sides in VASP, with the learned potential PET-MAD choosing the steps, 2 runs (55 atoms): 1,677 to 2,137 s each on 16 vCPUs (Intel Xeon).", "rev-vdW-DF2 band between two minima in VASP, with the learned potential PET-MAD choosing the steps (55 atoms): 15,327 s on 32 vCPUs (AMD EPYC)."]}